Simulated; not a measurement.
{"material": "amorphous In₃₈Sn₃₆Zn₂₆ oxide", "family": "amorphous oxide semiconductors", "design": {"base": "Zn", "second": "In", "second_percent": 38, "third": "Sn", "third_percent": 36, "fourth": null, "fourth_percent": 0}, "nominal_atomic_percent": {"In": 14.9, "O": 60.78, "Sn": 14.12, "Zn": 10.2}, "method": "One cell of this glass, which learned potentials quenched from the melt and DFT then relaxed. One cell's values scatter about the glass's. Springs kept the hot anions from pairing. So fast a quench leaves more disorder than a real glass has, and the composition may really crystallise or unmix. VASP then calculated the cells in r²SCAN+rVV10 at one k-point, without spin. A cell counts as relaxed if no force is over 0.15 eV/Å. A learned potential proposes how the ions follow a strain or a field, and directions in which it slides are pinned. That can leave one cell's modulus a fifth too high. The moduli are Voigt's averages, an upper bound. Neighbours are counted within 1.32 times the cation's usual distance to its three nearest anions, and their means are over the cations. The mean bond length averages each kind of bond's median. The formation energy is from the elements' crystals and molecules, whose runs had their own cutoff and k-meshes, with no correction. The electrons' responses are plain r²SCAN's. The spectrum is of independent electrons on a finer mesh, with the empty bands raised by HSE06's shift. Tauc's line is fitted where α is 30,000 to 200,000 per cm, and no gap is given where it ends well below the cells' lowest transitions. The index is at 633 nm, from ε∞ in a finite field, with that spectrum's dispersion.", "check_against_measurements": {"summary": "Against measurements on dense films and bulk glasses of oxides and oxynitrides, this method's mean error, and its root-mean-square error in a change, were: density 1% low and 5% (45 cases); Young's modulus 18% low and 21% (29 cases); index 1% high and 3% (34 cases); dielectric constant κ 3% low and 37% (76 cases); Tauc gap 13% low and 23% (31 cases, and 1 with no value). Over amorphous materials of all sorts, they were 1% high and 2% for 50 bond lengths, and 1% high and 13% for 53 coordination numbers. No formation energy or thermal conductivity was compared.", "properties": {"density": {"bar": "met", "least_change_taken_as_resolved": "12%"}, "Young's modulus": {"bar": "missed, with an error in a change of 21% (23% among films), against a bar of 11% and 64% for predicting no change", "least_change_taken_as_resolved": "26%"}, "refractive index": {"bar": "missed, with an error in a change of 4.1% among films, against a bar of 3.5% and 19% for predicting no change", "least_change_taken_as_resolved": "7%"}, "dielectric constant κ": {"bar": "missed, with an error in a change of 37% (45% among films), against a bar of 15% and 90% for predicting no change", "least_change_taken_as_resolved": "57%"}, "mean bond length": {"bar": "missed, with an error in a change of 2.7% among films, against a bar of 2% and 22% for predicting no change", "least_change_taken_as_resolved": "4%"}, "mean coordination number": {"bar": "missed, with an error in a change of 13% (15% among films), against a bar of 10% and 69% for predicting no change", "least_change_taken_as_resolved": "17%"}}}, "atoms_in_the_cell": {"In": 14, "O": 59, "Sn": 14, "Zn": 10}, "density_g_per_cm3": 6.51, "youngs_modulus_gpa": 118.335, "mean_coordination": 5.395, "mean_bond_length_angstrom": 2.086, "formation_energy_ev_per_atom": -1.739, "bulk_modulus_gpa": 115.03, "shear_modulus_gpa": 44.535, "failures": [], "structure_from_the_learned_potential": {"cubic_cell_side_angstrom": 10.751, "positions_angstrom": {"In": [[10.39, 1.966, 3.11], [7.333, 6.977, 3.952], [8.892, 10.505, 6.006], [5.927, 9.212, 6.469], [4.133, 3.293, 0.398], [1.679, 4.302, 9.178], [7.314, 2.534, 0.984], [9.404, 2.079, 8.585], [4.304, 6.668, 9.306], [2.959, 2.52, 4.254], [5.542, 8.566, 1.046], [6.288, 1.782, 6.334], [3.766, 4.592, 6.518], [2.612, 9.772, 4.605]], "O": [[8.045, 6.165, 5.753], [8.84, 5.642, 0.505], [3.797, 2.722, 2.375], [6.086, 10.159, 2.229], [9.859, 3.831, 7.334], [3.02, 0.033, 1.22], [3.071, 7.933, 5.499], [9.051, 2.995, 1.933], [8.867, 9.224, 1.692], [3.867, 0.584, 4.057], [7.554, 5.134, 2.913], [5.659, 7.676, 7.915], [6.013, 4.126, 0.402], [5.117, 0.082, 7.546], [5.073, 2.287, 8.712], [0.045, 0.943, 1.274], [6.899, 0.065, 5.31], [1.189, 7.18, 0.871], [8.56, 8.562, 4.567], [2.79, 5.887, 7.921], [6.418, 2.029, 2.915], [5.415, 1.44, 0.364], [1.366, 8.503, 8.316], [2.118, 4.256, 5.179], [5.305, 5.046, 7.942], [5.748, 7.924, 4.93], [3.727, 8.139, 0.082], [7.165, 3.415, 5.575], [9.302, 8.646, 9.802], [10.585, 9.269, 6.216], [2.373, 0.122, 6.393], [0.763, 4.499, 2.251], [10.572, 0.441, 9.38], [10.612, 3.432, 9.833], [7.93, 8.927, 7.269], [3.223, 5.145, 10.547], [2.214, 3.019, 7.568], [5.749, 6.966, 2.444], [2.538, 6.246, 3.143], [7.62, 1.104, 7.858], [2.386, 0.323, 8.922], [6.263, 7.005, 10.448], [9.314, 0.249, 3.838], [10.022, 4.178, 4.251], [1.136, 9.338, 3.131], [6.437, 9.552, 9.99], [8.149, 6.244, 8.441], [3.731, 8.734, 2.895], [10.351, 1.119, 6.882], [0.369, 6.496, 5.842], [1.052, 1.823, 4.543], [0.258, 5.999, 9.133], [4.908, 5.219, 4.761], [2.354, 2.629, 10.457], [7.949, 3.401, 9.515], [0.882, 9.553, 0.179], [4.299, 2.503, 6.021], [8.06, 0.927, 10.553], [10.109, 6.763, 3.169]], "Sn": [[4.7, 0.849, 2.255], [7.431, 8.029, 9.056], [9.316, 4.916, 9.378], [9.513, 4.927, 2.264], [2.338, 8.783, 1.459], [0.842, 10.355, 7.629], [6.27, 0.663, 9.345], [3.479, 1.401, 7.615], [0.397, 7.801, 9.902], [0.886, 5.538, 4.172], [4.206, 7.015, 3.983], [1.593, 0.843, 10.716], [9.983, 8.894, 3.269], [9.535, 10.381, 0.245]], "Zn": [[2.109, 5.534, 1.343], [7.394, 0.224, 3.387], [6.617, 6.053, 6.981], [6.323, 3.866, 3.912], [9.465, 7.526, 6.183], [0.596, 2.877, 6.243], [1.819, 7.231, 6.856], [8.832, 4.369, 5.801], [6.203, 3.912, 9.095], [6.817, 5.768, 1.09]]}}, "structure_relaxed_by_dft": {"cubic_cell_side_angstrom": 10.748, "positions_angstrom": {"In": [[10.389, 1.968, 3.11], [7.343, 6.971, 3.947], [8.888, 10.501, 6.006], [5.917, 9.213, 6.465], [4.13, 3.298, 0.397], [1.672, 4.303, 9.17], [7.315, 2.544, 0.98], [9.404, 2.081, 8.574], [4.293, 6.676, 9.299], [2.962, 2.522, 4.248], [5.551, 8.566, 1.045], [6.286, 1.783, 6.332], [3.758, 4.585, 6.518], [2.605, 9.782, 4.601]], "O": [[8.041, 6.157, 5.743], [8.841, 5.639, 0.499], [3.796, 2.725, 2.368], [6.09, 10.151, 2.234], [9.863, 3.839, 7.337], [3.014, 0.037, 1.23], [3.067, 7.938, 5.491], [9.048, 2.995, 1.936], [8.861, 9.223, 1.687], [3.873, 0.588, 4.058], [7.555, 5.126, 2.911], [5.651, 7.68, 7.921], [6.009, 4.124, 0.399], [5.111, 0.072, 7.563], [5.074, 2.294, 8.71], [0.039, 0.947, 1.277], [6.891, 0.065, 5.31], [1.205, 7.173, 0.863], [8.55, 8.564, 4.567], [2.78, 5.883, 7.919], [6.418, 2.029, 2.913], [5.403, 1.433, 0.359], [1.37, 8.507, 8.319], [2.099, 4.247, 5.188], [5.293, 5.054, 7.931], [5.756, 7.87, 4.97], [3.733, 8.156, 0.067], [7.166, 3.414, 5.576], [9.294, 8.636, 9.804], [10.588, 9.265, 6.218], [2.387, 0.117, 6.398], [0.765, 4.493, 2.254], [10.563, 0.437, 9.367], [10.608, 3.426, 9.834], [7.933, 8.921, 7.265], [3.232, 5.152, 10.54], [2.214, 3.009, 7.572], [5.746, 6.963, 2.45], [2.536, 6.243, 3.146], [7.621, 1.1, 7.855], [2.389, 0.327, 8.933], [6.264, 7.002, 10.45], [9.319, 0.248, 3.844], [10.025, 4.163, 4.257], [1.138, 9.309, 3.132], [6.452, 9.552, 9.989], [8.152, 6.243, 8.423], [3.735, 8.728, 2.895], [10.35, 1.125, 6.87], [0.362, 6.511, 5.827], [1.067, 1.792, 4.524], [0.256, 5.999, 9.131], [4.884, 5.189, 4.74], [2.348, 2.637, 10.458], [7.947, 3.398, 9.514], [0.879, 9.553, 0.184], [4.299, 2.502, 6.02], [8.058, 0.928, 10.557], [10.098, 6.764, 3.156]], "Sn": [[4.701, 0.848, 2.251], [7.427, 8.019, 9.052], [9.312, 4.915, 9.373], [9.51, 4.926, 2.259], [2.344, 8.78, 1.454], [0.847, 10.358, 7.625], [6.27, 0.663, 9.346], [3.482, 1.399, 7.619], [0.397, 7.8, 9.899], [0.882, 5.538, 4.17], [4.206, 7.011, 3.985], [1.589, 0.848, 10.72], [9.975, 8.893, 3.268], [9.532, 10.38, 0.238]], "Zn": [[2.117, 5.518, 1.343], [7.399, 0.235, 3.386], [6.596, 6.068, 6.952], [6.311, 3.864, 3.912], [9.445, 7.521, 6.211], [0.601, 2.881, 6.217], [1.813, 7.238, 6.854], [8.832, 4.369, 5.804], [6.208, 3.93, 9.081], [6.798, 5.759, 1.102]]}}, "run_times": ["melt and quench on the learned potential PET-MAD-S 1.6 (with VASP's single points, to correct its pressure), 6 runs (97 to 102 atoms): 3,025 to 5,449 s each on 16 vCPUs (AMD EPYC, Intel Xeon).", "r²SCAN+rVV10 relaxation in VASP, 6 runs (97 to 102 atoms): 760 to 3,021 s each on 16 vCPUs (AMD EPYC, Intel Xeon).", "r²SCAN response to a field in VASP, 4 runs (97 to 102 atoms): 1,828 to 3,025 s each on 16 vCPUs (AMD EPYC, Intel Xeon).", "r²SCAN+rVV10 force constants in VASP, 4 runs (97 to 102 atoms): 1,389 to 4,260 s each on 16 vCPUs (AMD EPYC).", "r²SCAN+rVV10 elastic constants in VASP, 6 runs (97 to 102 atoms): 2,308 to 9,931 s each on 16 vCPUs (AMD EPYC, Intel Xeon).", "HSE06 levels in VASP, 4 runs (97 to 102 atoms): 258 to 363 s each on 16 vCPUs (AMD EPYC, Intel Xeon).", "r²SCAN optical spectrum in VASP, 4 runs (97 to 102 atoms): 1,246 to 2,821 s each on 16 vCPUs (AMD EPYC, Intel Xeon)."]}